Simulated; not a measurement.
{"formula": "C19H13ClN2O2", "space_group": "P-1", "property": "spin–orbit splittings at the band edges", "method": {"name": "r²SCAN with spin–orbit coupling", "program": "dft", "known_error": "In our tests on 11 semiconductors with no atom heavier than tellurium, r²SCAN's split-off energies were typically 5% under the measured ones (in Carrier and Wei, arXiv:cond-mat/0403409), while its gaps are usually too narrow, and its spin splittings have had only one test against measurement (Sakano et al., arXiv:1205.3005)."}, "notes": ["The bands, and so the gap, were made self-consistent with spin–orbit coupling, with no atom moved.", "The crystal has an inversion, which with time reversal keeps every level twofold, so no band's spins are split.", "Coordinates of k are in the reciprocal axes of the conventional cell."], "caution": "The crystal's structure or ground state is in some doubt; see the notes after the results.", "structure": {"cell": {"a": 5.757, "b": 9.684, "c": 14.017, "alpha": 94.95, "beta": 97.11, "gamma": 99.18}, "sites": [["C", "2i", 0.0321, 0.1846, 0.4805], ["C", "2i", 0.0377, 0.6694, 0.3661], ["C", "2i", 0.0724, 0.3113, 0.5525], ["C", "2i", 0.0974, 0.319, 0.1258], ["C", "2i", 0.0809, 0.773, 0.0638], ["C", "2i", 0.1166, 0.1787, 0.981], ["C", "2i", 0.1463, 0.378, 0.2281], ["C", "2i", 0.0989, 0.6317, 0.919], ["C", "2i", 0.1926, 0.9089, 0.332], ["C", "2i", 0.2094, 0.2244, 0.0771], ["C", "2i", 0.1796, 0.5349, 0.8473], ["C", "2i", 0.1922, 0.6764, 0.0145], ["C", "2i", 0.2132, 0.766, 0.3277], ["C", "2i", 0.2268, 0.438, 0.5451], ["C", "2i", 0.2126, 0.5332, 0.6211], ["C", "2i", 0.3569, 1.0071, 0.2985], ["C", "2i", 0.4064, 0.724, 0.288], ["C", "2i", 0.43, 0.1792, 0.7476], ["C", "2i", 0.4567, 0.0389, 0.7418], ["H", "2i", 0.0619, 0.2159, 0.4094], ["H", "2i", 0.042, 0.9429, 0.3603], ["H", "2i", 0.1558, 0.1132, 0.4995], ["H", "2i", 0.1487, 0.8115, 0.1385], ["H", "2i", 0.1481, 0.8747, 0.5253], ["H", "2i", 0.1972, 0.1035, 0.9402], ["H", "2i", 0.3618, 0.1869, 0.1128], ["H", "2i", 0.3242, 0.4577, 0.4853], ["H", "2i", 0.3378, 0.1169, 0.3016], ["H", "2i", 0.3004, 0.6399, 0.6433], ["H", "2i", 0.345, 0.6382, 0.0494], ["H", "2i", 0.2835, 0.2139, 0.7787], ["H", "2i", 0.4353, 0.6162, 0.2867], ["O", "2i", 0.2849, 0.3527, 0.2935], ["O", "2i", 0.3471, 0.4741, 0.854], ["N", "2i", 0.015, 0.5279, 0.7622], ["N", "2i", 0.0491, 0.4691, 0.6741], ["Cl", "2i", 0.2548, 0.9172, 0.7885]], "relaxed_in": "r²SCAN+rVV10", "starting_structure": "a measured one from the Crystallography Open Database"}, "values": {"r²SCAN_gap_without_the_coupling_eV": 1.35, "r²SCAN_gap_with_the_coupling_eV": 1.35, "valence_top_at": "near k = (0.46, 0.04, −0.42)", "conduction_bottom_at": "zone-boundary point k = (−0.5, 0.5, 0.5)", "valence_spin_splitting_meV": 0, "valence_spin_splitting_coefficient_α_eV_Å": 0, "conduction_spin_splitting_meV": 0, "conduction_spin_splitting_coefficient_α_eV_Å": 0}, "ground_state": {"method": "r²SCAN+rVV10", "program": "dft", "energy_above_hull_meV_per_atom": 276, "magnetic_order": "none"}, "notes_on_the_results": {"notes": ["Without the coupling, neither edge is a threefold level that lies clear of the other bands, so no split-off energy is given.", "The remaining notes are on the crystal's structure and ground state.", "Its volume ends 7% smaller than in the measured structure from which it began. The calculation leaves out thermal and zero-point expansion.", "In our tests on crystals of molecules, so narrow a gap in r²SCAN+rVV10 was typically 25 to 40% narrower than HSE06's, which may itself be too narrow."]}, "run_times": {"this_property": ["r²SCAN single point, 2 runs (74 atoms): 24 s (16 k-points) and 33 s (56 k-points) on 16 vCPUs.", "r²SCAN single point with band energies, 3 runs (74 atoms, 16 k-points): from 22 s (bands at 15 k-points) to 66 s (bands at 60 k-points) on 16 vCPUs (Intel Xeon), summing to 2.5 min.", "r²SCAN+SOC single point with band energies (74 atoms, 16 k-points, with a search for the band edges over many further k-points): 43 s on 16 vCPUs (AMD EPYC).", "Together these used 67 vCPU-minutes."]}}